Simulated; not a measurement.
{"material": "amorphous SiO₂/largely crystalline HfO₂ with an oxide layer of 75% Al and 25% Te", "family": "dipole layers between amorphous silica and largely crystalline hafnia", "design": {"dopant": "Al", "codopant": "Te", "share": 25}, "added_cations_1e14_per_cm2": {"Al": 5.44, "Te": 1.81}, "method": "Learned potentials made this structure. NEP89 quenched the two films, and PET-MAD relaxed them, and then, with every mass set to 25 u, melted the middle of the stack at 5000 K, held it at 3200 K for 4.5 ps, cooled it to 1400 K in 9 ps and then to 100 K, and relaxed it. r²SCAN at 500 eV (PAW, Γ point, dipole correction) then relaxed it for up to 12 steps, towards 0.12 eV/Å. Atoms tagged 0 stayed where the potentials put them, and those tagged 2 moved as one body. The undoped stacks' and crystalline oxides' values were calculated beforehand in the DFT code, with the same PAW files. A threshold shift is the vacuum step of a blank, which is the same stack with a layer of HfO₂, less this stack's.", "check_against_measurements": "This method missed its check: for six elements, differences between mean shifts were 0.32 V off, where 0.25 was allowed and predicting no change gives 0.44. That supports a large change's direction, and not its size. The other quantities are unchecked. Measured with Al alone, in other stacks: +40 mV for each 10¹⁴/cm² (Suarez-Segovia et al., IEEE Electron Device Letters), and +0.12 V for 0.56 nm of its oxide (Zheng et al., IEEE Transactions on Electron Devices, 2022). No measured shift was compared for Te.", "limits": "There is no silicon channel, gate metal or fixed charge, and the layer was put at the interface by hand. The potentials have no explicit long-range electrostatics. PET-MAD's energies favour large dipoles more than r²SCAN's do, so it probably exaggerates differences between layers. The slab's free faces can set its gap. The melt's height is fixed by an assumed volume for each oxide, which the added thickness mostly repeats.", "note": "This is one small glass. Its step scatters from glass to glass by 0.6 to 1.2 V, depending on the layer, so only the mean of many is a prediction. A state's shares are as the DFT code divides it among the atoms, and another division would give other shares.", "zero_of_the_shifts": "The blank only adds HfO₂ to HfO₂, which should shift nothing, yet its vacuum step lies 0.26 ± 0.05 V from that of the stack with no layer, for an unknown cause. So the zero of these shifts is unsure by about that much, and those from the blank were mostly more negative than the measured ones. This layer's mean shift is negative from the blank and positive from the stack with no layer, so the calculation doesn't show which way it moves a threshold.", "threshold_shift_of_all_cells_V": {"mean": -0.056, "standard_error": 0.079, "cells": 127, "mean_from_the_stack_with_no_layer": 0.21}, "r2SCAN": {"vacuum_step_hafnia_less_silica_eV": -0.744, "slab_gap_eV": 3.841, "highest_filled_state_shares": {"Si": 0.0, "O": 0.96, "Hf": 0.04, "Al": 0.0, "Te": 0.0}, "lowest_empty_state_shares": {"Si": 0.0, "O": 0.44, "Hf": 0.53, "Al": 0.02, "Te": 0.02}, "threshold_shift_V": -0.629, "largest_force_left_eV_per_angstrom": 0.084, "dopants": {"Al": {"effective_coordination_number": 3.93, "oxygen_bond_angstrom": 1.774, "share_of_its_oxygens_on_Si": 0.38, "share_of_its_oxygens_on_Hf": 0.71}, "Te": {"effective_coordination_number": 3.32, "oxygen_bond_angstrom": 1.911, "share_of_its_oxygens_on_Si": 0.0, "share_of_its_oxygens_on_Hf": 0.86}}, "Si_O_Si_bridges": 44, "oxygens_on_one_Si": 8, "O_O_bonds": 0}, "structure_from_the_learned_potentials": {"cell_angstrom": [10.5, 10.5, 29.0], "elements": "Si Si Si O Si O Si O O O O Si Si Si Si O O Si O Si Si O O Si O Si O O Si O O Si O Si O Si Si O Si Si Si O O O O O O O O Si O O O O Si O O O O O O O O O O O O O O O O O O Hf Hf O O O O O O O O O Hf O O O O O O O O Hf O O O Hf O Hf O O Hf O Hf Hf Hf O O O Hf O O Hf Hf O O Hf O O Hf Hf O O O Hf Hf O O Hf Hf O Hf O O O O Hf Hf O O Hf O O O Al O Te O Al O O Al O O O Al O O O Al O O Te Al", "tags": "101111000111011101011101101001101000010001110000010101001001000001010111211112112111222122212111221211221122222222112222112121111211212112121221111111111111111111111", "positions_angstrom": [[3.063, 7.303, 11.412], [4.583, 10.281, 6.278], [5.709, 6.058, 11.216], [1.007, 0.244, 11.418], [2.768, 1.113, 13.875], [8.496, 3.966, 10.194], [7.96, 3.932, 8.664], [3.571, 0.845, 5.52], [2.392, 4.998, 7.782], [1.057, 3.104, 16.341], [5.924, 6.86, 9.832], [8.611, 6.522, 12.141], [2.43, 1.911, 6.037], [7.015, 2.122, 12.772], [4.853, 3.008, 10.666], [5.949, 2.062, 11.489], [4.439, 0.126, 7.881], [1.978, 3.402, 12.155], [9.932, 1.533, 7.536], [9.403, 3.739, 11.518], [10.084, 10.24, 10.785], [4.515, 6.806, 12.021], [4.771, 2.489, 9.059], [2.579, 10.35, 11.263], [5.426, 4.514, 10.832], [3.667, 1.329, 8.683], [2.987, 6.433, 10.012], [2.744, 3.464, 5.609], [8.448, 7.494, 6.835], [3.362, 0.233, 12.663], [1.768, 2.178, 13.214], [3.612, 7.319, 6.565], [2.276, 4.64, 13.106], [7.721, 10.218, 6.096], [0.664, 5.128, 5.916], [2.115, 6.365, 8.614], [6.062, 6.389, 8.304], [8.526, 2.645, 12.348], [2.249, 4.91, 6.157], [8.604, 1.15, 8.39], [9.87, 1.815, 5.933], [3.309, 3.085, 11.253], [0.129, 8.959, 9.953], [8.979, 7.067, 10.672], [9.361, 3.34, 5.595], [0.924, 1.578, 5.468], [7.606, 2.42, 8.205], [9.434, 7.773, 8.113], [8.337, 8.736, 5.794], [10.042, 7.524, 9.545], [4.711, 6.505, 7.443], [7.414, 0.741, 13.624], [7.852, 10.403, 7.709], [9.082, 9.822, 11.927], [9.651, 4.77, 6.339], [9.295, 4.494, 7.911], [0.641, 6.383, 9.284], [6.132, 10.405, 5.751], [3.072, 6.178, 5.509], [9.408, 5.128, 12.377], [4.128, 8.732, 5.979], [7.008, 7.414, 7.529], [8.808, 6.131, 6.004], [6.715, 4.896, 8.293], [2.352, 7.602, 7.575], [0.568, 8.212, 15.708], [8.712, 0.802, 5.353], [3.001, 8.844, 10.92], [2.51, 1.845, 7.664], [9.232, 0.795, 9.848], [7.015, 6.194, 12.172], [0.512, 3.421, 11.364], [8.513, 1.707, 23.574], [4.785, 9.024, 17.92], [10.269, 1.95, 17.966], [4.955, 4.542, 15.737], [3.96, 0.32, 17.64], [8.483, 3.458, 21.619], [3.952, 2.87, 17.591], [8.916, 4.855, 15.363], [0.829, 8.693, 23.647], [6.352, 10.177, 18.637], [9.29, 8.783, 19.843], [9.836, 6.705, 17.364], [4.638, 5.195, 22.103], [8.517, 8.699, 23.583], [8.48, 10.446, 21.627], [2.744, 5.37, 17.924], [5.758, 3.448, 21.807], [3.268, 1.7, 23.585], [8.486, 6.957, 21.618], [7.21, 1.85, 19.684], [0.513, 6.952, 21.818], [3.179, 3.424, 19.358], [3.029, 6.564, 15.504], [4.453, 8.413, 19.867], [3.269, 8.69, 23.574], [7.227, 6.948, 23.2], [4.402, 5.267, 19.927], [9.893, 5.203, 22.105], [6.237, 1.831, 16.361], [8.701, 0.524, 17.569], [7.222, 3.453, 23.2], [3.234, 6.929, 21.625], [9.418, 6.828, 19.325], [5.635, 1.735, 18.392], [9.893, 8.698, 22.116], [3.228, 10.452, 21.629], [3.229, 3.44, 21.62], [3.267, 5.186, 23.58], [9.894, 1.701, 22.112], [0.826, 1.701, 23.642], [0.824, 5.201, 23.637], [7.225, 10.45, 23.208], [7.935, 0.938, 15.713], [9.794, 5.034, 20.065], [0.505, 3.451, 21.821], [1.978, 10.446, 23.217], [6.078, 8.696, 23.631], [0.507, 10.448, 21.834], [9.359, 6.814, 15.363], [8.216, 0.047, 19.525], [6.072, 5.199, 23.629], [4.386, 1.963, 19.962], [8.514, 5.207, 23.57], [3.121, 6.941, 19.495], [8.077, 3.787, 19.543], [1.904, 0.254, 14.947], [9.316, 2.218, 15.603], [1.977, 6.943, 23.21], [1.441, 6.922, 17.041], [0.825, 0.364, 17.102], [4.637, 1.7, 22.109], [1.118, 7.007, 19.158], [6.075, 1.706, 23.632], [1.694, 2.31, 18.687], [9.1, 3.499, 17.958], [4.645, 8.694, 22.107], [2.576, 1.497, 16.817], [5.752, 10.45, 21.823], [9.738, 1.492, 19.862], [1.977, 3.447, 23.208], [5.759, 6.945, 21.809], [7.526, 5.898, 19.221], [0.731, 5.727, 15.124], [5.282, 2.945, 15.265], [2.888, 8.156, 17.752], [10.397, 3.739, 14.909], [6.71, 8.802, 13.543], [2.137, 6.105, 14.015], [5.469, 9.052, 15.995], [5.07, 6.659, 17.716], [8.314, 9.55, 13.4], [6.212, 3.821, 18.582], [9.015, 7.494, 13.394], [9.244, 9.946, 14.927], [4.024, 5.625, 16.622], [3.774, 1.874, 14.955], [3.098, 0.734, 10.036], [6.315, 3.028, 13.877], [0.438, 9.942, 15.622], [7.486, 7.308, 15.806], [2.056, 7.211, 12.666], [5.934, 7.677, 14.794], [5.877, 5.529, 18.805]]}, "structure_after_r2SCAN": {"cell_angstrom": [10.5, 10.5, 29.0], "elements": "Si Si Si O Si O Si O O O O Si Si Si Si O O Si O Si Si O O Si O Si O O Si O O Si O Si O Si Si O Si Si Si O O O O O O O O Si O O O O Si O O O O O O O O O O O O O O O O O O Hf Hf O O O O O O O O O Hf O O O O O O O O Hf O O O Hf O Hf O O Hf O Hf Hf Hf O O O Hf O O Hf Hf O O Hf O O Hf Hf O O O Hf Hf O O Hf Hf O Hf O O O O Hf Hf O O Hf O O O Al O Te O Al O O Al O O O Al O O O Al O O Te Al", "tags": "101111000111011101011101101001101000010001110000010101001001000001010111211112112111222122212111221211221122222222112222112121111211212112121221111111111111111111111", "positions_angstrom": [[2.96, 7.288, 11.392], [4.583, 10.281, 6.278], [5.584, 6.067, 11.186], [0.953, 0.248, 11.36], [2.524, 1.059, 13.821], [8.397, 3.992, 10.205], [7.96, 3.932, 8.664], [3.571, 0.845, 5.52], [2.392, 4.998, 7.782], [0.686, 3.09, 16.242], [5.861, 6.875, 9.819], [8.476, 6.51, 12.076], [2.43, 1.911, 6.037], [6.831, 2.126, 12.747], [4.73, 3.028, 10.646], [5.801, 2.076, 11.46], [4.439, 0.126, 7.881], [1.821, 3.379, 12.086], [9.932, 1.533, 7.536], [9.274, 3.739, 11.528], [10.014, 10.23, 10.799], [4.41, 6.818, 12.018], [4.771, 2.489, 9.059], [2.516, 10.33, 11.226], [5.277, 4.535, 10.806], [3.667, 1.329, 8.683], [2.978, 6.41, 10.0], [2.744, 3.464, 5.609], [8.448, 7.494, 6.835], [3.232, 0.192, 12.664], [1.592, 2.147, 13.116], [3.612, 7.319, 6.565], [2.071, 4.62, 13.04], [7.721, 10.218, 6.096], [0.664, 5.128, 5.916], [2.115, 6.365, 8.614], [6.062, 6.389, 8.304], [8.344, 2.691, 12.366], [2.249, 4.91, 6.157], [8.604, 1.15, 8.39], [9.87, 1.815, 5.933], [3.167, 3.092, 11.189], [0.056, 8.93, 9.997], [8.885, 7.02, 10.608], [9.361, 3.34, 5.595], [0.924, 1.578, 5.468], [7.606, 2.42, 8.205], [9.434, 7.773, 8.113], [8.337, 8.736, 5.794], [10.007, 7.499, 9.549], [4.711, 6.505, 7.443], [7.182, 0.705, 13.51], [7.852, 10.403, 7.709], [9.014, 9.852, 11.952], [9.651, 4.77, 6.339], [9.295, 4.494, 7.911], [0.637, 6.388, 9.292], [6.132, 10.405, 5.751], [3.072, 6.178, 5.509], [9.309, 5.146, 12.366], [4.128, 8.732, 5.979], [7.008, 7.414, 7.529], [8.808, 6.131, 6.004], [6.715, 4.896, 8.293], [2.352, 7.602, 7.575], [0.227, 8.155, 15.57], [8.712, 0.802, 5.353], [2.922, 8.821, 10.885], [2.51, 1.845, 7.664], [9.192, 0.796, 9.855], [6.899, 6.146, 12.123], [0.355, 3.395, 11.299], [7.962, 1.681, 23.461], [4.35, 8.989, 17.815], [9.848, 1.88, 17.88], [4.576, 4.504, 15.619], [3.539, 0.278, 17.526], [7.932, 3.432, 21.506], [3.515, 2.848, 17.504], [8.582, 4.785, 15.261], [0.277, 8.667, 23.534], [5.904, 10.117, 18.551], [8.825, 8.743, 19.743], [9.424, 6.705, 17.245], [4.086, 5.169, 21.991], [7.965, 8.674, 23.47], [7.929, 10.42, 21.514], [2.322, 5.331, 17.794], [5.206, 3.423, 21.694], [2.716, 1.674, 23.473], [7.935, 6.931, 21.505], [6.756, 1.811, 19.56], [-0.038, 6.926, 21.705], [2.715, 3.389, 19.267], [2.671, 6.542, 15.416], [3.977, 8.4, 19.759], [2.718, 8.664, 23.461], [6.676, 6.922, 23.087], [3.942, 5.24, 19.82], [9.342, 5.178, 21.992], [5.874, 1.787, 16.303], [8.292, 0.449, 17.473], [6.67, 3.427, 23.087], [2.683, 6.903, 21.513], [8.998, 6.798, 19.21], [5.179, 1.69, 18.302], [9.342, 8.672, 22.004], [2.676, 10.426, 21.516], [2.677, 3.414, 21.507], [2.716, 5.16, 23.467], [9.342, 1.675, 21.999], [0.275, 1.675, 23.529], [0.272, 5.175, 23.525], [6.673, 10.424, 23.095], [7.568, 0.891, 15.625], [9.31, 4.999, 19.951], [-0.046, 3.425, 21.708], [1.427, 10.421, 23.104], [5.526, 8.67, 23.518], [-0.045, 10.422, 21.721], [9.005, 6.746, 15.267], [7.748, -0.0, 19.42], [5.521, 5.174, 23.516], [3.91, 1.927, 19.858], [7.962, 5.182, 23.458], [2.675, 6.915, 19.391], [7.63, 3.746, 19.407], [1.574, 0.215, 14.832], [8.964, 2.16, 15.513], [1.425, 6.917, 23.098], [1.048, 6.871, 16.938], [0.434, 0.335, 16.97], [4.085, 1.674, 21.997], [0.68, 6.938, 19.049], [5.523, 1.68, 23.52], [1.253, 2.266, 18.594], [8.677, 3.43, 17.842], [4.093, 8.668, 21.994], [2.175, 1.483, 16.712], [5.201, 10.424, 21.71], [9.266, 1.457, 19.763], [1.426, 3.421, 23.096], [5.208, 6.919, 21.696], [7.095, 5.87, 19.068], [0.382, 5.666, 14.986], [4.974, 2.91, 15.197], [2.45, 8.127, 17.647], [10.045, 3.668, 14.811], [6.449, 8.787, 13.464], [1.818, 6.074, 13.929], [5.156, 9.032, 15.909], [4.629, 6.623, 17.623], [8.076, 9.502, 13.318], [5.754, 3.79, 18.482], [8.787, 7.531, 13.307], [8.899, 9.892, 14.886], [3.625, 5.559, 16.517], [3.479, 1.829, 14.917], [3.101, 0.716, 10.031], [6.101, 2.982, 13.874], [0.1, 9.887, 15.509], [7.11, 7.205, 15.642], [1.879, 7.182, 12.575], [5.586, 7.687, 14.672], [5.439, 5.495, 18.709]]}, "run_times": ["melt and quench of 2 cells with the learned potential PET-MAD, 64 runs (165 atoms): 1,908 to 4,987 s each on 4 vCPUs (AMD EPYC, Intel Xeon).", "r²SCAN relaxation, 128 runs (165 atoms): 108 to 736 s each on 16 vCPUs (AMD EPYC, Intel Xeon).", "HSE06 single point, 4 runs (165 atoms): 373 to 729 s each on 16 vCPUs (AMD EPYC, Intel Xeon)."]}